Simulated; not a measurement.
{"formula": "Sr2MgNbO6", "space_group": "Fm-3m", "property": "Bader charges", "method": {"name": "r²SCAN, with Bader's analysis of the density", "program": "our DFT code", "known_error": "In our tests on over 100 crystals, our DFT code's and VASP's mean charges of an element differed by 0.01 e in the median, and by about 0.3 e at most, in perchlorates, where our DFT code's match a calculation with all the electrons."}, "notes": ["A Bader charge is not an oxidation state: in a salt it's usually smaller, and in an alloy it also counts how the atoms share the space.", "Our own script averages the atoms' charges, and gives any maximum of the density on a bond between two like atoms of a non-metal or metalloid to those atoms.", "Electrons between the atoms, as in an electride, count as an atom's unless the density has a maximum there.", "The remaining notes are on the crystal's structure and ground state.", "r²SCAN can give a metal moments that are too large, or that the real one lacks, and can choose the wrong order."], "caution": "The crystal's structure or ground state is in some doubt; see the notes after the results.", "values": {"mean_charges_e": {"Sr": 1.64, "Mg": 1.76, "Nb": 2.85, "O": -1.32}, "mean_basin_volumes_Å3": {"Sr": 16.4, "Mg": 4.3, "Nb": 8.5, "O": 13.8}}, "structure": {"cell": {"a": 8.004}, "sites": [["Sr", "8c", 0.25, 0.25, 0.25], ["Mg", "4a", 0, 0, 0], ["Nb", "4b", 0.5, 0.5, 0.5], ["O", "24e", 0.2537, 0, 0]], "relaxed_in": "r²SCAN", "starting_structure": "a calculated one from the Open Quantum Materials Database"}, "ground_state": {"method": "r²SCAN", "program": "our DFT code", "energy_above_hull_meV_per_atom": 91, "magnetic_order": "ferromagnetic"}, "notes_on_the_results": {"notes": ["The remaining notes are on the crystal's structure and ground state.", "The crystal's carriers and moments are those of holes in its anions' p bands. A functional without exact exchange spreads such holes too far, and so can a hybrid on the same symmetric structure. A real crystal would probably trap them, on single anions or in bonds between two, and not be a magnetic metal."]}, "run_times": {"this_property": ["Our DFT code, r²SCAN single point with Bader charges (10 atoms, 9×9×9 k-mesh, spin-polarised): 51 s on 4 vCPUs (Intel Xeon)."]}}